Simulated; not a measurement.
{"material": "amorphous Al₀.₈B₀.₂O₁.₅ on monolayer MoS₂", "family": "amorphous insulators on monolayer channels", "design": {"channel": "MoS2", "host": "Al", "guest": "B", "share": 0.2, "nitrogen": 0}, "what": "one periodic stack of amorphous Al₀.₈B₀.₂O₁.₅ and monolayer MoS₂, with two interfaces", "formula": "Al45Mo12B11H8O88S24", "method": "A stack is periodic, with one perfect trigonal prismatic sheet of 12 formula units between the two faces of a film of the insulator. The film was melted and quenched alone by the learned potential PET-MAD, with every mass set to 25 u, and four hydrogens on each face, which extra anions balance (two H₂O in an oxide). Restraints kept it within 21 Å, the anions apart, and each hydrogen on an anion near its face. That potential, with D3's dispersion, laid the sheet on the film and set the stack's height. Then r²SCAN+rVV10 relaxed its atoms for up to about eight steps at Γ, and r²SCAN at one other k-point lined up the sheet and the film's middle by the potentials at their atoms. The insulator's edges are medians over 6 cells of the glass alone, which PET-MAD quenched and r²SCAN relaxed. They are from PBE0 with 1/ε∞ of exact exchange, in one snapshot of PET-MAD's zero-point and 300 K vibrations. The sheet is cut from the 2H crystal, as r²SCAN+rVV10 relaxes that. Its edges are the free sheet's in HSE06, each moved as spin–orbit coupling moves r²SCAN's. The code is our DFT code, but for the crystal, the spin–orbit shifts and the glass's ε∞, which are VASP's.", "check_against_measurements": {"summary": "This method failed its check, against 20 barriers for holes by photoemission on MoS₂ and WS₂ of one or more layers. A change of insulator was 1.31 eV off (root mean square), where 0.5 was allowed and predicting no change gives 1.28. The values were 1.0 eV off, and the worst, one each of TiO₂ and ZnO, 2.5 eV. Three changes of channel on silica were 0.95 eV off, against 0.57. Six conduction edges by internal photoemission were from 0.4 eV too low to 1.4 eV too high. These figures are from before hydrogen was tethered to the anions in the melt. The channel's gap, which the barrier for electrons subtracts, is unchecked, as are the density, the permittivity and the bonds.", "properties": {}}, "caveats": ["The barriers rest on the dipoles of the film's faces, which the potential and the assumed amount of hydrogen set, and the standard errors leave that out. The potential feels no long-range field, and nothing keeps a film unpolarised. So a stack's barriers are for the film's middle, between faces whose own can differ by 2 eV. An insulator that is grown on a sheet may meet it quite differently, and its screening of the sheet's gap isn't included.", "A stack has a gap if r²SCAN gives it over 0.3 eV at its one k-point. The others are averaged in, and the mean is unsound if they are the majority.", "By our own rule, a cell is partly crystallised if its cations' strongest Bragg peak is over half a perfect crystal's. Glassy ones have 0.15 to 0.4 of it, and some lie between.", "The hybrid's gaps of these glasses can miss those of real films by about 2 eV either way. Silica's is 9.9 eV against a measured 8.9 (Afanas'ev and Stesmans, 2000).", "The quick quench leaves defects in some films, such as molecules of water, or silicon with under four anions."], "against_photoemission": "This very pair wasn't compared. In the check's Al₂O₃ on monolayer MoS₂, the insulator's conduction edge over the channel's valence edge is 0.31 eV above one group's measured value, and the barrier for holes is 0.61 eV below one group's measured value. In the check's Al₂O₃ on multilayer MoS₂, the barrier for holes is within 0.1 eV of the median of 2 series of measurements (whose values span 0.0 eV). This design may miss by another amount.", "this_stack": {"electron_barrier_ev": 2.537, "hole_barrier_ev": 3.057, "r2scan_gap_at_one_k_point_ev": 2.13}, "mean_of_all_stacks": {"electron_barrier_ev": 2.609, "hole_barrier_ev": 2.985, "percent_with_a_gap": 100.0}, "partly_crystallised": false, "strongest_bragg_peak_of_the_cations": 0.178, "closest_pair_across_without_hydrogen": {"atoms": "S–O", "angstrom": 3.02}, "hydrogens_on_no_anion": 0, "oxygens_with_two_or_more_hydrogens": 0, "quench_ps": 14.1, "structure_from_learned_potential": {"lattice_angstrom": [[11.0, 0.0, 0.0], [-5.5, 9.526, 0.0], [0.0, 0.0, 26.488]], "sites_fractional": [["Mo", 0.1472, 0.6582, 0.0655], ["S", 0.8141, 0.3253, 0.0069], ["S", 0.8135, 0.3255, 0.1243], ["Mo", 0.3144, 0.9918, 0.0648], ["S", 0.9804, 0.6583, 0.0069], ["S", 0.9808, 0.6584, 0.1244], ["Mo", 0.1482, 0.1583, 0.0654], ["S", 0.8119, 0.8244, 0.0081], ["S", 0.8113, 0.8231, 0.1238], ["Mo", 0.3127, 0.4906, 0.0658], ["S", 0.98, 0.1578, 0.0071], ["S", 0.9811, 0.1585, 0.1242], ["Mo", 0.4799, 0.8249, 0.0654], ["S", 0.1471, 0.4916, 0.0069], ["S", 0.1471, 0.4923, 0.1244], ["Mo", 0.4805, 0.3246, 0.0652], ["S", 0.1463, 0.9909, 0.0065], ["S", 0.1493, 0.9923, 0.1236], ["Mo", 0.6453, 0.6565, 0.0656], ["S", 0.314, 0.3252, 0.0067], ["S", 0.3145, 0.3249, 0.1242], ["Mo", 0.8124, 0.9912, 0.0659], ["S", 0.4787, 0.6564, 0.0073], ["S", 0.4793, 0.658, 0.1244], ["Mo", 0.6471, 0.1592, 0.0656], ["S", 0.3136, 0.8243, 0.0064], ["S", 0.3137, 0.8258, 0.1238], ["Mo", 0.8141, 0.4914, 0.0655], ["S", 0.4812, 0.1588, 0.0065], ["S", 0.48, 0.1584, 0.1238], ["Mo", 0.9803, 0.8245, 0.0656], ["S", 0.6478, 0.4916, 0.0067], ["S", 0.6469, 0.4905, 0.1241], ["Mo", 0.9803, 0.3256, 0.0657], ["S", 0.6472, 0.9929, 0.0072], ["S", 0.6461, 0.9922, 0.1243], ["O", 0.1756, 0.0984, 0.329], ["O", 0.814, 0.483, 0.6241], ["O", 0.5928, 0.6226, 0.3994], ["Al", 0.8536, 0.8469, 0.7023], ["O", 0.7627, 0.8497, 0.4675], ["O", 0.1122, 0.1369, 0.5462], ["O", 0.3889, 0.4193, 0.5755], ["Al", 0.7695, 0.334, 0.3826], ["B", 0.8233, 0.2281, 0.5417], ["O", 0.9473, 0.2562, 0.565], ["Al", 0.5133, 0.1921, 0.5359], ["O", 0.027, 0.5252, 0.5612], ["O", 0.7041, 0.9308, 0.3913], ["Al", 0.2486, 0.8286, 0.6917], ["O", 0.2498, 0.6174, 0.8443], ["O", 0.9599, 0.141, 0.469], ["Al", 0.843, 0.0414, 0.8157], ["Al", 0.3403, 0.9955, 0.7934], ["Al", 0.6117, 0.7192, 0.7918], ["O", 0.5151, 0.0864, 0.7659], ["Al", 0.6134, 0.7746, 0.4278], ["O", 0.147, 0.711, 0.4736], ["O", 0.847, 0.5197, 0.7238], ["O", 0.8517, 0.6224, 0.3477], ["O", 0.6496, 0.4314, 0.7776], ["O", 0.0986, 0.8405, 0.3839], ["O", 0.75, 0.0574, 0.7618], ["Al", 0.083, 0.6959, 0.5372], ["O", 0.3489, 0.7619, 0.663], ["O", 0.4793, 0.4322, 0.4747], ["Al", 0.7291, 0.7875, 0.5963], ["B", 0.0811, 0.9307, 0.7759], ["O", 0.3241, 0.6351, 0.2802], ["O", 0.8642, 0.9102, 0.5554], ["O", 0.264, 0.8352, 0.7567], ["Al", 0.1868, 0.0706, 0.5023], ["Al", 0.0257, 0.704, 0.3303], ["O", 0.1093, 0.3084, 0.3672], ["O", 0.0361, 0.8498, 0.8172], ["B", 0.2926, 0.441, 0.5991], ["O", 0.9631, 0.9326, 0.2186], ["O", 0.2724, 0.5536, 0.6], ["O", 0.6409, 0.2343, 0.6641], ["O", 0.6454, 0.3912, 0.4002], ["O", 0.1485, 0.8396, 0.5751], ["Al", 0.3117, 0.7334, 0.4448], ["O", 0.1898, 0.0852, 0.8839], ["Al", 0.2521, 0.574, 0.6737], ["Al", 0.5414, 0.0978, 0.7009], ["Al", 0.3191, 0.7557, 0.3266], ["O", 0.4207, 0.9097, 0.4474], ["O", 0.4432, 0.6819, 0.4545], ["O", 0.0128, 0.9118, 0.7322], ["O", 0.381, 0.3707, 0.383], ["O", 0.1872, 0.2999, 0.7776], ["Al", 0.0339, 0.7709, 0.4431], ["O", 0.3922, 0.2992, 0.8374], ["Al", 0.214, 0.1977, 0.8214], ["O", 0.2214, 0.8397, 0.3111], ["Al", 0.6508, 0.0165, 0.3476], ["Al", 0.0757, 0.4198, 0.5974], ["O", 0.772, 0.3103, 0.5312], ["Al", 0.839, 0.4792, 0.5592], ["Al", 0.4516, 0.2878, 0.4263], ["O", 0.615, 0.6132, 0.8476], ["O", 0.8908, 0.8352, 0.9076], ["O", 0.8095, 0.3342, 0.3174], ["Al", 0.8565, 0.9974, 0.4289], ["Al", 0.8408, 0.7677, 0.5062], ["Al", 0.2446, 0.2886, 0.3402], ["O", 0.6269, 0.8279, 0.9136], ["O", 0.6004, 0.3721, 0.5659], ["O", 0.7628, 0.8601, 0.8216], ["O", 0.6202, 0.4719, 0.6895], ["O", 0.5082, 0.805, 0.7868], ["O", 0.3587, 0.4952, 0.6859], ["O", 0.5368, 0.0592, 0.5636], ["O", 0.6085, 0.8931, 0.5861], ["O", 0.0472, 0.9015, 0.4852], ["O", 0.0768, 0.7401, 0.6684], ["Al", 0.021, 0.9443, 0.8676], ["O", 0.9398, 0.9187, 0.3086], ["Al", 0.0538, 0.8554, 0.6239], ["B", 0.6231, 0.008, 0.5603], ["O", 0.011, 0.0877, 0.835], ["Al", 0.9365, 0.0889, 0.5367], ["O", 0.056, 0.5549, 0.3251], ["Al", 0.5299, 0.4479, 0.8153], ["O", 0.9072, 0.2972, 0.2453], ["O", 0.3343, 0.1421, 0.5451], ["O", 0.4827, 0.8916, 0.3354], ["B", 0.7331, 0.009, 0.713], ["O", 0.0638, 0.4814, 0.6601], ["Al", 0.4066, 0.5077, 0.4318], ["Al", 0.7273, 0.7685, 0.8817], ["O", 0.9338, 0.4095, 0.4123], ["O", 0.4747, 0.5396, 0.7688], ["O", 0.8729, 0.7988, 0.6393], ["O", 0.6606, 0.1456, 0.3919], ["O", 0.9917, 0.038, 0.387], ["O", 0.8217, 0.9846, 0.6874], ["O", 0.402, 0.9265, 0.8393], ["Al", 0.6215, 0.3645, 0.6374], ["O", 0.6966, 0.724, 0.7328], ["O", 0.2378, 0.1843, 0.4495], ["O", 0.6029, 0.9744, 0.6892], ["B", 0.3056, 0.5132, 0.2804], ["O", 0.8482, 0.675, 0.4462], ["B", 0.8234, 0.2406, 0.2879], ["Al", 0.124, 0.2537, 0.4352], ["Al", 0.0995, 0.4696, 0.387], ["Al", 0.5248, 0.8299, 0.6447], ["O", 0.5888, 0.7106, 0.6452], ["O", 0.6691, 0.6569, 0.5468], ["B", 0.3131, 0.0985, 0.6533], ["O", 0.3979, 0.2342, 0.6395], ["O", 0.9829, 0.7603, 0.2639], ["Al", 0.3155, 0.7265, 0.7929], ["Al", 0.948, 0.5512, 0.6708], ["O", 0.5108, 0.1962, 0.47], ["Al", 0.2471, 0.9815, 0.3529], ["Al", 0.2923, 0.4571, 0.7525], ["O", 0.7127, 0.0622, 0.8528], ["O", 0.3912, 0.1115, 0.3845], ["Al", 0.5386, 0.4821, 0.5367], ["Al", 0.4997, 0.074, 0.4244], ["B", 0.0288, 0.0163, 0.342], ["O", 0.2205, 0.055, 0.781], ["Al", 0.7311, 0.5789, 0.3954], ["O", 0.8999, 0.6495, 0.5351], ["Al", 0.2538, 0.2086, 0.5913], ["Al", 0.5471, 0.5837, 0.6982], ["O", 0.7656, 0.1013, 0.2983], ["O", 0.3573, 0.0153, 0.6779], ["B", 0.9601, 0.8741, 0.2633], ["O", 0.1761, 0.0425, 0.6373], ["O", 0.2888, 0.3906, 0.2829], ["O", 0.1752, 0.319, 0.6148], ["O", 0.7499, 0.0813, 0.532], ["O", 0.2156, 0.4396, 0.4444], ["Al", 0.5672, 0.985, 0.8075], ["O", 0.2521, 0.6525, 0.3842], ["B", 0.7117, 0.4745, 0.7331], ["O", 0.2467, 0.5896, 0.7433], ["H", 0.9621, 0.4752, 0.3144], ["H", 0.0101, 0.7397, 0.2317], ["H", 0.9407, 0.0066, 0.2204], ["H", 0.9046, 0.2258, 0.2237], ["H", 0.6852, 0.0026, 0.8834], ["H", 0.5269, 0.7756, 0.9089], ["H", 0.2549, 0.6606, 0.8762], ["H", 0.2728, 0.091, 0.898]]}, "structure_after_r2scan": {"lattice_angstrom": [[11.0, 0.0, 0.0], [-5.5, 9.526, 0.0], [0.0, 0.0, 26.488]], "sites_fractional": [["Mo", 0.0659, 0.6011, 0.0747], ["S", 0.7318, 0.2679, 0.0158], ["S", 0.7329, 0.268, 0.1338], ["Mo", 0.2323, 0.9343, 0.0746], ["S", 0.8988, 0.601, 0.0159], ["S", 0.8998, 0.6021, 0.1339], ["Mo", 0.0657, 0.1006, 0.0743], ["S", 0.7323, 0.7667, 0.0155], ["S", 0.7304, 0.7659, 0.133], ["Mo", 0.2319, 0.4341, 0.0742], ["S", 0.8984, 0.1003, 0.0153], ["S", 0.8991, 0.1014, 0.133], ["Mo", 0.399, 0.768, 0.0748], ["S", 0.0652, 0.4346, 0.0154], ["S", 0.0658, 0.4342, 0.1333], ["Mo", 0.3987, 0.2673, 0.0746], ["S", 0.0656, 0.9337, 0.0154], ["S", 0.0661, 0.9344, 0.1333], ["Mo", 0.5652, 0.6002, 0.0743], ["S", 0.2322, 0.2673, 0.0154], ["S", 0.2318, 0.2675, 0.1333], ["Mo", 0.7316, 0.9334, 0.0744], ["S", 0.399, 0.6016, 0.0153], ["S", 0.3985, 0.6002, 0.1334], ["Mo", 0.5658, 0.1012, 0.075], ["S", 0.2324, 0.7677, 0.0158], ["S", 0.2322, 0.7678, 0.1338], ["Mo", 0.7323, 0.4344, 0.075], ["S", 0.3992, 0.1008, 0.0157], ["S", 0.3986, 0.1008, 0.1338], ["Mo", 0.8988, 0.7678, 0.0745], ["S", 0.5659, 0.4335, 0.0156], ["S", 0.5651, 0.4341, 0.1336], ["Mo", 0.8988, 0.2679, 0.0744], ["S", 0.5652, 0.935, 0.0159], ["S", 0.5659, 0.9341, 0.1338], ["O", 0.197, 0.1173, 0.327], ["O", 0.8365, 0.4965, 0.6214], ["O", 0.6129, 0.6346, 0.3958], ["Al", 0.8774, 0.8609, 0.7016], ["O", 0.7814, 0.8609, 0.4648], ["O", 0.1338, 0.1477, 0.5446], ["O", 0.4113, 0.4322, 0.573], ["Al", 0.7896, 0.3452, 0.3767], ["B", 0.8468, 0.2423, 0.5397], ["O", 0.9701, 0.2705, 0.5636], ["Al", 0.5349, 0.2056, 0.5329], ["O", 0.0508, 0.5404, 0.558], ["O", 0.7286, 0.9444, 0.388], ["Al", 0.2695, 0.8412, 0.6899], ["O", 0.2966, 0.6138, 0.8368], ["O", 0.981, 0.1555, 0.4685], ["Al", 0.8615, 0.0582, 0.8161], ["Al", 0.3581, 0.0041, 0.7918], ["Al", 0.6356, 0.7342, 0.7902], ["O", 0.5332, 0.0989, 0.7648], ["Al", 0.6335, 0.7864, 0.424], ["O", 0.1669, 0.726, 0.4693], ["O", 0.8684, 0.5335, 0.7215], ["O", 0.8695, 0.6459, 0.3416], ["O", 0.6703, 0.4479, 0.7756], ["O", 0.1157, 0.8606, 0.3798], ["O", 0.7709, 0.0749, 0.7612], ["Al", 0.1047, 0.7103, 0.5335], ["O", 0.3716, 0.7769, 0.6606], ["O", 0.5013, 0.4457, 0.4716], ["Al", 0.7517, 0.7989, 0.5948], ["B", 0.0981, 0.9412, 0.7775], ["O", 0.3435, 0.649, 0.2758], ["O", 0.8843, 0.9222, 0.5533], ["O", 0.2799, 0.8455, 0.7548], ["Al", 0.2088, 0.0824, 0.5007], ["Al", 0.0445, 0.7285, 0.3249], ["O", 0.1356, 0.3286, 0.3588], ["O", 0.0495, 0.8646, 0.8197], ["B", 0.3156, 0.4541, 0.5971], ["O", 0.8765, 0.9162, 0.2291], ["O", 0.2952, 0.567, 0.5978], ["O", 0.6637, 0.2496, 0.6633], ["O", 0.6684, 0.4048, 0.3955], ["O", 0.168, 0.8536, 0.5717], ["Al", 0.3313, 0.7474, 0.4403], ["O", 0.207, 0.1024, 0.8845], ["Al", 0.2747, 0.5882, 0.6718], ["Al", 0.5632, 0.1127, 0.6999], ["Al", 0.3327, 0.7665, 0.3223], ["O", 0.4414, 0.923, 0.443], ["O", 0.4604, 0.6926, 0.4495], ["O", 0.0341, 0.9199, 0.7325], ["O", 0.4018, 0.3824, 0.3796], ["O", 0.2119, 0.3142, 0.7758], ["Al", 0.0539, 0.7864, 0.439], ["O", 0.4146, 0.3127, 0.8365], ["Al", 0.2354, 0.2122, 0.8208], ["O", 0.2425, 0.8594, 0.3075], ["Al", 0.6683, 0.0247, 0.3442], ["Al", 0.0986, 0.4351, 0.5951], ["O", 0.7963, 0.3249, 0.5284], ["Al", 0.8619, 0.4933, 0.5565], ["Al", 0.4719, 0.2999, 0.4234], ["O", 0.637, 0.6288, 0.8468], ["O", 0.9035, 0.8591, 0.91], ["O", 0.823, 0.3394, 0.3114], ["Al", 0.8761, 0.0128, 0.4282], ["Al", 0.8612, 0.7801, 0.5034], ["Al", 0.2728, 0.3107, 0.3337], ["O", 0.6386, 0.8463, 0.9113], ["O", 0.6217, 0.3843, 0.5634], ["O", 0.7824, 0.8765, 0.8211], ["O", 0.6418, 0.486, 0.6871], ["O", 0.5343, 0.8213, 0.781], ["O", 0.3813, 0.5106, 0.685], ["O", 0.5585, 0.0734, 0.5609], ["O", 0.6291, 0.9073, 0.5846], ["O", 0.0667, 0.9148, 0.4821], ["O", 0.0989, 0.7533, 0.6655], ["Al", 0.0361, 0.9631, 0.8695], ["O", 0.952, 0.9478, 0.3141], ["Al", 0.0757, 0.869, 0.6213], ["B", 0.6448, 0.0219, 0.5585], ["O", 0.0304, 0.1059, 0.8342], ["Al", 0.9593, 0.1021, 0.5356], ["O", 0.0762, 0.5847, 0.3155], ["Al", 0.5509, 0.4633, 0.8144], ["O", 0.9425, 0.3041, 0.2449], ["O", 0.3568, 0.155, 0.5428], ["O", 0.4997, 0.8978, 0.3327], ["B", 0.756, 0.0248, 0.7126], ["O", 0.0853, 0.4952, 0.6576], ["Al", 0.4269, 0.5186, 0.428], ["Al", 0.742, 0.7852, 0.8818], ["O", 0.9551, 0.4215, 0.4052], ["O", 0.4974, 0.5555, 0.7675], ["O", 0.896, 0.814, 0.638], ["O", 0.6813, 0.1567, 0.3877], ["O", 0.0258, 0.0745, 0.3895], ["O", 0.8457, 0.9993, 0.6882], ["O", 0.4173, 0.9229, 0.8344], ["Al", 0.6432, 0.3779, 0.6354], ["O", 0.7209, 0.7362, 0.7316], ["O", 0.2634, 0.1959, 0.4478], ["O", 0.6267, 0.9909, 0.6877], ["B", 0.3304, 0.5295, 0.2742], ["O", 0.8687, 0.6884, 0.4421], ["B", 0.8459, 0.248, 0.2842], ["Al", 0.143, 0.2545, 0.4296], ["Al", 0.1244, 0.4776, 0.3858], ["Al", 0.5483, 0.8449, 0.6436], ["O", 0.6126, 0.7258, 0.644], ["O", 0.6905, 0.669, 0.5447], ["B", 0.3354, 0.1118, 0.6516], ["O", 0.4204, 0.2473, 0.6375], ["O", 0.0013, 0.8065, 0.2614], ["Al", 0.3432, 0.7443, 0.7918], ["Al", 0.9698, 0.5652, 0.6686], ["O", 0.5346, 0.2103, 0.4668], ["Al", 0.2683, 0.999, 0.3493], ["Al", 0.3141, 0.4756, 0.7531], ["O", 0.7257, 0.0707, 0.8523], ["O", 0.4139, 0.1259, 0.381], ["Al", 0.5601, 0.4943, 0.5338], ["Al", 0.522, 0.0882, 0.4208], ["B", 0.0546, 0.0447, 0.3433], ["O", 0.2391, 0.0647, 0.7825], ["Al", 0.752, 0.5925, 0.391], ["O", 0.921, 0.6619, 0.5314], ["Al", 0.276, 0.2215, 0.5894], ["Al", 0.5688, 0.5977, 0.6975], ["O", 0.7809, 0.106, 0.2936], ["O", 0.3794, 0.0286, 0.6764], ["B", 0.941, 0.8913, 0.2675], ["O", 0.1984, 0.0555, 0.6354], ["O", 0.3221, 0.4102, 0.2762], ["O", 0.1986, 0.3322, 0.613], ["O", 0.7726, 0.095, 0.5308], ["O", 0.2323, 0.4436, 0.4389], ["Al", 0.5898, 0.9976, 0.8041], ["O", 0.2663, 0.6631, 0.3802], ["B", 0.733, 0.4894, 0.7311], ["O", 0.268, 0.6066, 0.7404], ["H", 0.9875, 0.5021, 0.3046], ["H", 0.9971, 0.7705, 0.2277], ["H", 0.8448, 0.9809, 0.2394], ["H", 0.9425, 0.2329, 0.2237], ["H", 0.6935, 0.0032, 0.8815], ["H", 0.5381, 0.7953, 0.9086], ["H", 0.2712, 0.6211, 0.871], ["H", 0.289, 0.1129, 0.9012]]}, "definitions": "The barrier for holes is the channel's valence edge less the insulator's, and that for electrons is the insulator's conduction edge less the channel's. By our own rule, the glass's valence edge passes over one filled level for every 20 anions, which in oxides usually puts it 0.2 to 0.7 eV under the highest, and with nitrogen can put it further. Its conduction edge passes over up to as many empty levels that are spread over fewer than ten atoms.", "run_times": ["r²SCAN and HSE06 on the channel in our DFT code, 2 runs (3 to 12 atoms): 8 to 30 s each on 16 vCPUs (AMD EPYC, Intel Xeon).", "melt, quench and vibrations of the glass with PET-MAD, 6 runs (125 atoms): 2,218 to 2,417 s each on 4 vCPUs (AMD EPYC).", "r²SCAN relaxation of the glass in our DFT code, 6 runs (125 atoms): 104 to 280 s each on 16 vCPUs (AMD EPYC).", "levels of the glass in our DFT code, once with HSE06 and twice with dielectric-dependent PBE0, 6 runs (125 atoms): 142 to 406 s each on 16 vCPUs (AMD EPYC, Intel Xeon).", "melt and quench of the film with PET-MAD, 16 runs (152 atoms): 932 to 2,640 s each on 4 vCPUs (AMD EPYC, Intel Xeon).", "relaxation of the sheet on the film with PET-MAD and D3, 16 runs (188 atoms): 267 to 714 s each on 4 vCPUs (AMD EPYC, Intel Xeon).", "r²SCAN+rVV10 relaxation of the stack in our DFT code, 16 runs (188 atoms): 43 to 129 s each on 16 vCPUs (AMD EPYC, Intel Xeon)."]}